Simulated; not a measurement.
{"formula": "La2Au3Sb", "space_group": "Fmmm", "property": "relaxed structure and formation energy", "method": {"name": "r²SCAN", "program": "our DFT code", "known_error": "On alloys and other crystals with few anions or none in our tests, it missed measured formation enthalpies by 0.05 eV per atom and volumes by 1.5% on average. Its competing phases and elements may have used any of our builds. Put on one zero, their energies agreed within 0.13 meV per atom in nine of ten, but about one magnetic run in fifty ended in another state."}, "notes": ["A learned potential took the relaxation's first steps, and DFT finished it. No distortion of lower symmetry was looked for, except any that an order of spins or orbitals brings, so the crystal may be unstable against one.", "The values with spin–orbit coupling rest on a further run, with no atom moved. All the others leave it out. In our tests on six compounds, our DFT code and VASP differed by 0.01 eV per atom on average in the coupling's effect on the formation energy.", "The hull is built from a list of measured and predicted phases of these elements, in the same method. Most of those were relaxed by a learned potential and then loosely by DFT, which in a few left the potential's cell as it was.", "In our tests the cohesive energies of 22 transition metals missed by 0.4 eV per atom on average, and a compound carries its elements' errors in proportion.", "The states at the Fermi level are averaged over about 0.1 eV.", "A label such as La1 counts that element's sites, in the structure's order.", "The formation energy is relative to double hcp La, fcc Au and rhombohedral Sb."], "values": {"formation_energy_eV_per_atom": -0.991, "energy_above_hull_meV_per_atom": 36, "cohesive_energy_eV_per_atom": 4.44, "band_gap_eV": 0.0, "states_at_fermi_level_per_eV_per_atom": 0.37, "unenhanced_sommerfeld_coefficient_mJ_per_K2_per_mol_of_atoms": 0.87, "density_g_per_cm3": 10.79, "volume_Å3_per_atom": 25.4, "magnetic_order": "none", "formation_energy_with_spin_orbit_eV_per_atom": -1.006, "band_gap_with_spin_orbit_eV": 0.0, "states_at_fermi_level_with_spin_orbit_per_eV_per_atom": 0.33, "dimensions_of_bonding": 3, "is_polar": false, "nearest_neighbours_Å": {"Au–Au": 2.74, "Au–Sb": 2.76, "La–Au": 3.27}, "neighbours": {"La1": "8 Au (4 at 3.36 and 4 at 3.38 Å), 4 Sb at 3.38 Å and 2 La at 3.85 Å", "La2": "10 Au (2 at 3.27, 4 at 3.30 and 4 at 3.45 Å), 2 Sb at 3.40 Å and 1 La at 3.62 Å", "Au1": "2 Au at 2.75 Å, 1 Sb at 2.79 Å and 6 La (2 at 3.27 and 4 at 3.38 Å)", "Au2": "2 Au at 2.74 and 2.75 Å, 1 Sb at 2.76 Å and 6 La (2 at 3.30, 2 at 3.36 and 2 at 3.45 Å)", "Sb": "3 Au (2 at 2.76 and 1 at 2.79 Å) and 6 La (4 at 3.38 and 2 at 3.40 Å)"}, "lowest_mixture_of_other_formulas": [{"formula": "LaAu3", "space_group": "P2_1/m", "share_of_atoms": 0.667, "formation_energy_eV_per_atom": -0.774, "structure_is_from": "our own calculations"}, {"formula": "LaSb", "space_group": "Fm-3m", "share_of_atoms": 0.333, "formation_energy_eV_per_atom": -1.534, "structure_is_from": "the Materials Project"}], "energy_above_that_mixture_meV_per_atom": 36}, "structure": {"cell": {"a": 7.707, "b": 9.605, "c": 16.47}, "sites": [["La", "8f", 0.25, 0.25, 0.25], ["La", "8g", 0.2345, 0, 0], ["Au", "8i", 0, 0, 0.1657], ["Au", "16m", 0, 0.2489, 0.0832], ["Sb", "8i", 0, 0, 0.3351]], "relaxed_in": "r²SCAN", "before_relaxation": {"source": "a calculated one from the Alexandria database", "space_group": "Fmmm", "cell": {"a": 7.625, "b": 9.696, "c": 16.605}, "sites": [["La", "8f", 0.25, 0.25, 0.25], ["La", "8g", 0.2354, 0, 0], ["Au", "8i", 0, 0, 0.1653], ["Au", "16m", 0, 0.2499, 0.0833], ["Sb", "8i", 0, 0, 0.3347]]}}, "notes_on_the_results": {"notes": ["Learned potentials relaxed some other structures of this formula and put them higher, and DFT didn't calculate them, so one may still be lower. The nearest is in space group Pmm2, and is estimated to lie about 25 meV per atom higher.", "The relaxed crystal is itself among the listed phases, one from Alexandria.", "No lower state came from starting with parallel or opposed spins."]}, "run_times": {"relaxation_and_ground_state": ["The learned potential PET-MAD, first guess at the structure, which DFT may not use (12 atoms): 12 s on 4 vCPUs (AMD EPYC).", "Our DFT code, r²SCAN single point, 4 runs (12 atoms): from 12 s (32 k-points, spin-polarised) to 21 s (144 k-points, light settings) on 4 vCPUs (AMD EPYC), summing to 67 s.", "Our DFT code, r²SCAN single point, 9 runs: from 10 s (12 atoms, 135 k-points, spin-polarised, light settings) to 39 s (24 atoms, 72 k-points, spin-polarised, light settings) on 16 vCPUs (AMD EPYC), summing to 2.9 min.", "Our DFT code, r²SCAN relaxation (12 atoms, 128 k-points, 5 steps): 19 s on 16 vCPUs (AMD EPYC).", "Our DFT code, r²SCAN single point with band energies (12 atoms, 189 k-points, bands at 137 k-points): 28 s on 16 vCPUs (AMD EPYC).", "Our DFT code, r²SCAN single point with density of states (12 atoms, 63 k-points, 504-point k-mesh for the density of states): 15 s on 16 vCPUs (AMD EPYC).", "Our DFT code, r²SCAN+SOC single point with density of states (12 atoms, 63 k-points, 504-point k-mesh for the density of states): 45 s on 16 vCPUs (AMD EPYC).", "Together these used 80 vCPU-minutes."]}}